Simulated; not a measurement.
{"film": "amorphous In–Al–Zn oxide (In:Al:Zn = 3:1:2)", "defect": "one added H", "series": "Added H atoms in amorphous In–Al–Zn oxide (In:Al:Zn = 3:1:2), from site to site", "method": "Plane-wave PAW DFT in our DFT code, at the one k-point (¼, ¼, ¼) and at the film's own fixed lattice. r²SCAN found the structures, with the middle of a smooth cutoff at 330 eV in the searches and then at 540 eV. HSE06, DD-PBE0 and HISS are single points at those structures, at 510 eV. DD-PBE0 has 1/ε∞ = 0.274 of exact exchange, by the film's calculated ε∞, and HISS is a double range-separated hybrid. An even number of electrons was relaxed without spin, and then tested for a lower magnetic state in r²SCAN, but in the hybrids only at saddles with a narrow gap. \"HSE06, relaxed\" is no single point, but has each structure converged again in HSE06. At each charge DFT relaxed starting structures about the site, and for a full shell that stayed there a learned potential proposed more. The lowest form at the site was taken, which needn't be the lowest in the cell. Where hops were searched, it then settled, step by step, into any lower minimum that it reaches with its electrons kept, either over less than 0.2 eV or, if that minimum is no hop away, by a way no higher than its lowest hop. Values are for the settled form unless they say otherwise. H was searched throughout one sphere, of radius 3.5 Å about an O, so its forms lie at different places. At +1 it's a hydroxyl. At −1 it was searched as H⁻ on metal, and separately as a hydroxyl beside two electrons that metals trap within 4.2 Å of the H, and a level takes the lower of those in each method unless it says otherwise. That second search mostly began by drawing two metals together as the O between them made way, or by making room for a lone pair on any Sn, Sb or Ge. It had no learned potential, hops or settling, so how fast its form arises is unknown, and charge 0 wasn't started from it. A formation energy has the Fermi level at the conduction edge, counts O from ½O₂ and H from ½H₂ at rest, and has Kumagai and Oba's correction for a charge's images. A level (q/q′) is the Fermi level at which those charges tie. Levels are counted from the same method's conduction edge in the perfect cell, with its atoms at rest, so a negative one is in the gap and a positive one in the band. That edge is at Γ, from a 2×2×2 mesh. Electrons that spread over more than a quarter of the atoms are the band's, and give no value. Atoms' shares and charges, lengths and harmonic wavenumbers are r²SCAN's. A free energy adds the ideal gas and three modes for each atom that comes or goes, and no other change in the film's vibrations or edges. To see whether the glass itself had relaxed, each full shell's form was undone, with any missing O put back in the best of up to 25 holes. A form one hop away wasn't, and may include such a gain. It's the end of one of the lowest few hops, and others may end lower. A metal counts as bonded to O and to H within 2.65 and 2.45 Å for In, 2.35 and 2.2 Å for Al and 2.5 and 2.25 Å for Zn. A bond to O is broken or made if it passes that by 0.15 Å on both sides. Coordinates are in Å from the O, the vacant site, the H or the middle of two H.", "film's_making": "The film is modelled by 6 cubic and periodic cells of 154 atoms, with no surface and no hydrogen of their own. They're fully oxidised (In at +3, Al at +3, Zn at +2), so no cation dopes them, and they have no carriers. A learned potential cooled each from a melt, at 30 K/ps from 1,900 to 700 K, at no pressure. Its cations began mixed at random, and cells so small can't show whether they would separate. r²SCAN relaxed the cells to zero pressure, though a cube keeps a shear stress, mostly of 1 to 2 GPa, and aged them: it put a vacancy (neutral, and +2) or a proton at each O, or a hydride beside each metal atom, relaxed, undid that and relaxed again, and kept forms that were over 0.04 eV lower with no O–O or metal–metal bond. A wider search can still find lower ones. A sputtered or ALD film isn't made so, and its structure may differ.", "known_errors": "A random sample of defects was repeated, across some tens of amorphous oxides of In or Sn with various other cations. At the same structures, 34 r²SCAN levels differed in VASP by 0.03 eV, and 70 formation energies by 0.05 (root mean squares; 2 and 4% of the gap). From each method's conduction edge, 136 levels lay on average 0.53 eV higher in r²SCAN than in the RPA with G₀W₀'s edge, and 0.38 higher in HSE06 (20 and 14% of G₀W₀'s gap). DD-PBE0's and HISS's differed from the RPA's by 2 and 4% of it (root mean squares), though their gaps are 19 and 23% wider. None of those was a one-electron level, or that of a hydroxyl's own search. At 16 sites in ten oxides with other cations than In, Ga and Zn, about 50% more starts were added to r²SCAN's search for a hydroxyl at −1. Fourteen kept their energy within 0.05 eV. One came out 0.09 eV higher, and one 0.74 lower, which lowers its level by about a third of r²SCAN's gap. The following tests are of the same methods in amorphous In–Ga–Zn oxides. At 34 sites r²SCAN's search was repeated with twice the effort and another seed. Of their 60 forms, 49 kept their energy within 0.05 eV. Seven came out lower, by up to 0.4 eV (about 30% of r²SCAN's gap), and four higher, by up to 0.75. Forms in five compositions were relaxed again in cells eight times as large, in r²SCAN at the lower cutoff and with no new search. Some bare vacancies then gave their electrons to the band, and fell by 0.4 to 1.5 eV (30% of r²SCAN's gap or more), so the small cell can hold forms that a film wouldn't. They were all three neutral ones whose filled level lay within 0.3 eV of the conduction edge, three of 13 from there to 0.7, and seven of nine at +1 within 0.6, but none of 13 deeper forms. With electrons kept at the defect, 39 levels moved by 0.05 eV (root mean square; 4% of that gap), and 81 formation energies by 0.06, but 20 others, in which more than five atoms move over 0.5 Å, by 0.18 (15%). Those tests were made before the hydroxyl was searched at −1. With about twice the starts its energy stayed within 0.05 eV at 17 of 24 sites, fell at six, by up to 0.3 eV (about 25% of r²SCAN's gap), and rose at one, by 0.4. A site then also starts from the whole cell's other minima, which lowered about one in eight, by a median of 0.3 eV and up to 1.2. Others may be missed by as much. In cells eight times as large, 20 forms with two electrons trapped beside one H were relaxed again too. Five of the nine whose filled level lay over r²SCAN's conduction edge or within 0.3 eV of it gave them to the band, but none of 11 deeper ones. With their electrons kept, their levels moved by 0.05 eV (root mean square; 3% of r²SCAN's gap). With the hydroxyl, 13 r²SCAN levels differed in VASP by 0.02 eV (2% of the gap), and 11 lay on average 0.57 eV over the RPA's, HSE06's 0.36 over, DD-PBE0's 0.04 under and HISS's 0.06 over (19, 12, 1 and 2% of G₀W₀'s gap). The correction for images puts its whole charge at the H, which by a model of two point charges lowers its level by about 0.02 eV.", "lab_check": "Nothing that this method gives for defects in this film has been checked against measurements. Against six measured amorphous oxides with Sn or Mg, HSE06's gaps were on average 31% too narrow, and HISS's and DD-PBE0's 12 and 15% off (root mean squares). What follows is of the same method in oxides of In, Ga and Zn alone. We found no measured thermodynamic level or formation energy of this defect in an amorphous film, so those and their trends with composition are unchecked. r²SCAN and HSE06 make H a shallow donor in crystalline ZnO, In₂O₃ and β-Ga₂O₃, as H or muonium is observed to be, while DD-PBE0 and HISS put its (+1/−1) level 0.3 eV under β-Ga₂O₃'s conduction edge. In dense amorphous InGaZnO₄ each method makes the lowest H⁺ stabler than the lowest H⁻ up to the conduction edge, in all eight cells, and in HSE06 no neutral atom was stable at any of 58 sites, as measured carriers and muons imply. A hydroxyl beside two trapped electrons, which was searched after that check, is stabler than the cell's lowest H⁺ at the edge in one of them in DD-PBE0 and HISS, and in none in r²SCAN or HSE06. With no bar set, H⁻'s filled level there (at the 50 or so sites where it stood out from the valence band) was on average 27% shallower in HSE06 than a measured state that grows with H but may be OH's, and 3 to 6% deeper in HISS and DD-PBE0. Five of hydrogen's harmonic wavenumbers in crystalline ZnO and In₂O₃ were 5.3% from measured ones in r²SCAN (root mean square, with the stretches' anharmonicity taken out), which just misses our bar of 5%. HSE06's gap of amorphous InGaZnO₄ is 21% under measured ones, and DD-PBE0's and HISS's are 8 to 9% over.", "cell": {"atoms": "In33 Al11 Zn22 O88", "side_Å": 12.41, "film's_density_g/cm³": 5.88}, "site": "cell 6, site 123, an O that was chosen at random, apart from its cell's others", "cell's_gap_eV": {"r²SCAN": 1.39, "HSE06": 2.46, "DD-PBE0": 3.39, "HISS": 3.39, "HSE06, relaxed": 2.51}, "calculated_static_permittivity_in_the_correction": 13.8, "charges": [{"charge": "+1", "starting_structures": "57, of which 12 went to another place or bonding", "hydrogen_is": "a hydroxyl", "hydrogen": [{"nearest_O_Å": 0.979, "next_O_Å": 2.12, "between_those_O_Å": 3.08, "nearest_O's_metals": "In at 2.22 Å (5 O), In at 2.27 Å (6 O), In at 2.44 Å (6 O)", "Bader_charge_e": 0.6}], "from_the_chosen_site_Å": 3.32, "film's_change": {"furthest_move": "O by 1.06 Å", "move_over_0.5_Å": "7 O and 2 In", "bonds_broken": "3 In–O and 2 Zn–O", "bonds_made": "3 In–O and 5 Zn–O"}, "atoms_within_3.5_Å_xyz": "H 0.00 0.00 0.00; O -0.61 0.76 0.05; O 0.88 -1.93 0.16; O 1.16 0.60 -2.08; In -2.09 -0.04 1.50; In -0.96 1.09 -2.17; O -2.15 -1.74 0.28; O -0.56 0.22 2.85; In 0.43 2.90 0.62; In 2.45 -1.33 1.35; Al 2.66 1.18 -1.37; Al 0.71 -2.89 -1.40; O -0.51 3.07 -1.31; O 3.37 0.33 0.03; O -0.43 -2.23 -2.57; In -0.77 -3.18 1.09", "H's_wavenumbers_cm⁻¹": [3512, 952, 871], "formation_energy_eV": {"r²SCAN": -0.95, "HSE06": -0.76, "DD-PBE0": -0.38, "HISS": -0.36}, "of_which_the_images'_correction_in_r²SCAN_eV": 0.09}, {"charge": "0", "searched_without": "any start from the hydroxyl beside trapped electrons, which with one electron may be a form too, and the lowest", "starting_structures": "2, of which 1 gave electrons to the conduction band", "hydrogen_is": "a hydroxyl", "hydrogen": [{"nearest_O_Å": 0.974, "next_O_Å": 1.8, "between_those_O_Å": 2.75, "nearest_O's_metals": "Zn at 2.02 Å (4 O), In at 2.31 Å (6 O), In at 2.43 Å (6 O)", "Bader_charge_e": 0.57}], "trapped_electrons": {"of_the_highest_filled_level": "In with 4 O has 27% (and gains 0.43 e), In with 5 O has 7% (and gains 0.12 e)", "closest_of_those_metals": "In–In at 3.33 Å, against 3.46 in the perfect film"}, "from_the_chosen_site_Å": 1.52, "film's_change": {"furthest_move": "O by 1.52 Å", "move_over_0.5_Å": "1 O", "bonds_broken": "2 In–O", "bonds_made": "1 In–O"}, "trapped_electrons'_Kohn–Sham_level_eV": {"r²SCAN": -0.06, "HSE06": -0.51, "DD-PBE0": -1.32, "HISS": -1.02, "HSE06, relaxed": -0.55}, "formation_energy_eV": {"r²SCAN": 0.49, "HSE06": 0.56, "DD-PBE0": 0.59, "HISS": 0.7, "HSE06, relaxed": 0.54}}, {"charge": "−1", "searched_as": "H⁻ on metal", "starting_structures": "45, of which 2 went to another place or bonding and 10 gave electrons to the conduction band", "hydrogen_is": "H on metal", "hydrogen": [{"nearest_O_Å": 2.434, "its_metals": "In at 1.75 Å (4 O), In at 1.98 Å (5 O)", "Bader_charge_e": -0.42}], "from_the_chosen_site_Å": 0.81, "film's_change": {"furthest_move": "O by 1.66 Å", "move_over_0.5_Å": "1 O", "bonds_broken": "2 In–O", "bonds_made": "1 In–O and 1 Zn–O"}, "atoms_within_3.5_Å_xyz": "H 0.00 0.00 0.00; In -1.28 1.13 -0.38; In 1.04 -0.56 1.59; Zn 1.78 0.27 -1.36; O 0.52 -0.92 -2.19; O 0.09 -2.33 0.85; O 1.55 1.60 1.62; O 2.65 -0.79 0.14; O 1.27 2.27 -1.06; O -0.76 2.62 1.08; O -0.56 0.00 2.94; O -2.96 0.12 0.44; In -0.01 -2.74 -1.24; O -1.29 1.34 -2.47; Al 1.05 3.16 0.60", "H's_wavenumbers_cm⁻¹": [1811, 836, 595], "highest_filled_Kohn–Sham_level_with_over_8%_on_H,_where_near_or_over_the_valence_edge_eV": {"DD-PBE0": -3.03, "HISS": -3.01}, "formation_energy_eV": {"r²SCAN": 1.36, "HSE06": 1.3, "DD-PBE0": 0.9, "HISS": 0.95, "HSE06, relaxed": 1.26}, "of_which_the_images'_correction_in_r²SCAN_eV": 0.09, "a_lower_form_one_hop_away": {"hop": "from H on metal to a hydroxyl", "barrier_in_r²SCAN_eV": 0.62, "formation_energy_eV": {"r²SCAN": 0.82, "HSE06": 0.66, "DD-PBE0": 0.3, "HISS": 0.49, "HSE06, relaxed": 0.61}}, "to_add_for_a_free_energy_eV": {"for its H, against 0.05 bar of H₂": {"100 °C": 0.32, "250 °C": 0.44}}}, {"charge": "−1", "searched_as": "a hydroxyl beside two trapped electrons", "starting_structures": "99, of which 52 gave electrons to the conduction band, 6 trapped their charge elsewhere in the film and 3 went to another place or bonding", "hydrogen_is": "a hydroxyl", "hydrogen": [{"nearest_O_Å": 0.971, "next_O_Å": 1.91, "between_those_O_Å": 2.84, "nearest_O's_metals": "Zn at 2.04 Å (4 O), In at 2.31 Å (6 O), In at 2.43 Å (6 O)", "Bader_charge_e": 0.55}], "trapped_electrons": {"of_the_highest_filled_level": "In with 4 O has 24% (and gains 0.74 e), In with 5 O has 10% (and gains 0.30 e)", "closest_of_those_metals": "In–In at 2.93 Å, against 3.46 in the perfect film"}, "from_the_chosen_site_Å": 1.51, "film's_change": {"furthest_move": "O by 1.64 Å", "move_over_0.5_Å": "3 O and 2 In", "bonds_broken": "4 In–O", "bonds_made": "5 In–O and 1 Zn–O"}, "atoms_within_3.5_Å_xyz": "H 0.00 0.00 0.00; O 0.76 -0.60 -0.02; O -1.06 1.56 -0.26; Zn 2.02 0.71 0.90; Al -2.14 0.42 -1.11; In -1.04 1.25 1.92; In 0.56 -1.11 -2.26; O -2.59 -0.87 -0.06; O 1.18 1.13 -2.27; In 0.14 -2.78 0.86; O -1.42 -0.21 -2.58; O -0.33 -2.79 -1.26; In 0.48 2.93 -0.89; O 1.46 2.66 1.06", "H's_wavenumbers_cm⁻¹": [3578, 1020, 659], "trapped_electrons'_Kohn–Sham_level_eV": {"r²SCAN": -0.05, "HSE06": -0.53, "DD-PBE0": -1.33, "HISS": -0.97, "HSE06, relaxed": -0.66}, "formation_energy_eV": {"r²SCAN": 0.7, "HSE06": 0.57, "DD-PBE0": 0.21, "HISS": 0.42, "HSE06, relaxed": 0.51}, "of_which_the_images'_correction_in_r²SCAN_eV": 0.08, "to_add_for_a_free_energy_eV": {"for its H, against 0.05 bar of H₂": {"100 °C": 0.44}}, "relaxed_at_+1,_in_r²SCAN_at_the_lower_cutoff": {"over_the_form_given_at_+1_eV": 0.93, "film's_furthest_atom_from_its_first_place_Å": 1.44}}], "level_(+1/−1)_from_the_conduction_edge_eV": {"r²SCAN": 0.83, "HSE06": 0.66, "DD-PBE0": 0.29, "HISS": 0.39}, "that_level_with_each_form_at_−1_eV": {"searched as H⁻ on metal": {"r²SCAN": 1.16, "HSE06": 1.03, "DD-PBE0": 0.64, "HISS": 0.65}, "searched as a hydroxyl beside two trapped electrons": {"r²SCAN": 0.83, "HSE06": 0.66, "DD-PBE0": 0.29, "HISS": 0.39}}, "that_level_with_the_lower_forms_one_hop_away_eV": {"r²SCAN": 0.83, "HSE06": 0.66, "DD-PBE0": 0.29, "HISS": 0.39}, "stable_charge_at_the_conduction_edge,_before_any_hop": {"r²SCAN": "+1", "HSE06": "+1", "DD-PBE0": "+1", "HISS": "+1"}, "those_methods_agree_on_it": true, "notes": ["At charge +1, relaxing in HSE06 led to another structure, with a move of 0.6 Å, so that has no value.", "At charge +1, the film doesn't go back once the defect is undone, but in r²SCAN stays 0.20 eV over where it began.", "At charge 0, in r²SCAN, HSE06 and relaxed HSE06, the highest filled level lies over the conduction edge or within 0.6 eV of it, so in a larger cell the band may take its electrons.", "In the second form at −1, in r²SCAN, the highest filled level lies over the conduction edge or within 0.3 eV of it, so in a larger cell the band may take its electrons.", "In the second form at −1, the film doesn't go back once the defect is undone, but in r²SCAN stays 0.06 eV over where it began."], "note_on_the_runs": "A run of rough relaxations has up to four, with the time of all and the steps of the longest.", "run_times": ["rough r²SCAN relaxations of a search, in our DFT code, 61 runs (154 to 155 atoms): 58 to 2,539 s each on 4 vCPUs (AMD EPYC, Intel Xeon).", "relaxations with a learned potential, and not DFT, 2 runs (155 atoms): 7 to 8 s each on one shared H100.", "r²SCAN relaxation and single point, in our DFT code, 7 runs (154 to 155 atoms): 129 to 954 s each on 8 vCPUs (AMD EPYC, Intel Xeon).", "single points in HSE06, DD-PBE0, HISS, with the search for lower states, in our DFT code, 5 runs (154 to 155 atoms): 41 to 113 s each on one H100.", "HSE06 relaxation and single point, in our DFT code, 5 runs (154 to 155 atoms): 22 to 56 s each on one H100.", "r²SCAN force constants by finite differences, in our DFT code, 3 runs (155 atoms): 294 to 329 s each on 8 vCPUs (AMD EPYC, Intel Xeon).", "the molecule H₂ in each method, in our DFT code (2 atoms): 158 s on 8 vCPUs (AMD EPYC).", "single points in r²SCAN, HSE06, DD-PBE0, HISS, with the search for lower states, in our DFT code (154 atoms): 101 s on one H100.", "single points in HSE06, with the search for lower states, in our DFT code (154 atoms): 36 s on one H100."]}